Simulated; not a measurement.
{"what": "Modifying a surface, as before an etch: added Cl, on bare Ir(111)", "coverage": "9 Cl atoms in the cell, which is 11.8 per nm², or 3/4 for each (1×1) cell of the unreconstructed face", "series": "The coverage changes, through 1, 3, 4, 6, 9 and 12 in the cell.", "method": "Plane-wave PAW DFT in our DFT code, with a smooth cutoff centred on 570 eV, a shifted 4×4 mesh, a dipole correction, and Gaussian smearing of 0.2 eV, extrapolated to zero. Slabs and gases were relaxed in r²SCAN+rVV10. RPBE and rev-vdW-DF2 are single points on the r²SCAN+rVV10 structures and lattice, and of those only rev-vdW-DF2 has dispersion. The cell keeps the untreated lattice, so a modified layer can be strained. Energies have no zero-point, thermal or spin–orbit terms, and none is a barrier. Each slab's energy had a search for lower electronic states, spin-polarised ones included. Each gas is the lowest of a few shapes, in each functional's own lowest spin, which needn't be the measured ground state.", "starting_surface": "Ir₆₀, over 76.4 Å². The slab was cut from the bulk crystal, with 5 atomic layers. The lowest 2 are held at the bulk's places.", "search": "Basin hopping with short anneals, on the learned potentials PET-MAD-XS and PET-MAD-S (1.6), which have no spin, tried 11,754 structures, with the added atoms on the surface, in its bonds and beneath it. From the lowest, 400 more were tried on another learned potential. The lowest structures on like materials, at a lower coverage (repeated at other sites) and with other added elements were also tried here, first on a learned potential. The surface's own atoms could move, but none was added or lost. A structure didn't count if a molecule had come off, if two like added atoms had bonded, if one lay among the held atoms, or if it stood over 6 Å above the starting top. DFT calculated 20 of them and relaxed 12, with PET-MAD-S choosing the optimiser's steps. DFT ranked them without spin, apart from the few that had a search for lower states, and then tried 17 of the others again with spin. The lowest in this cell needn't be the real surface's form, nor one that it can reach.", "known_errors": "This kind's check against measurements passed for structures, and missed for energies and levels. In r²SCAN+rVV10, 25 bond lengths of adatoms on metals, Si and Ge were off by a mean 1.3% (0.03 Å), and the commonest site was right in all 30 layers, though for I on Ni(100) the lowest structure was a rebuilt one, and not the measured overlayer. It overbound H, O, Cl and I on metals by a mean 12% of the bond to the free atom (0.41 eV in 14 cases, against a mark of 8%), and by 28% in the four with a halogen. On those 14, rev-vdW-DF2 erred by 12% and RPBE by 5%. They take the lowest calculated coverage, which can be below the measured one. In r²SCAN+rVV10, eight changes of a work function, ionisation energy or electron affinity were off by a mean 38% (0.51 eV, against a mark of 25%), and 11 of 12 measured signs were right. The largest error was 87% (2.6 eV), for O on diamond, where the search found a rebuilt layer that the real surface needn't have. Against nine measured enthalpies of reactions among main-group gases, the bare electronic energies were off by a mean 2% (0.16 eV) in r²SCAN+rVV10, 8% in RPBE, 5% in rev-vdW-DF2 and 2% in HSE06. Against four of tungsten's fluorides, which also lack spin–orbit coupling, r²SCAN+rVV10 overbound by a mean 7% (0.9 eV). Removal energies haven't been checked against measurements, and aren't etch rates. They can jump by several eV between coverages, with how well the hole heals. Of about 1,600 whose remaining atoms another calculation also reached, a fifth were over 10% lower with the rest in its lowest known form. RPBE's removal energies can be far below the others'. In one test each on Si, TiN and HfO₂, relaxing the slabs in RPBE at its own volume raised them by 1, 5 and 19% (up to 0.65 eV), which closed under a fifth of that difference. A second search, twice as hard and from another seed, ended over 0.05 eV a cell above or below the first in 3 of 78 plain overlayers, and in 33 of 76 rebuilt layers. Those 33 differed by a median 3% of the mean reaction energy (0.04 eV), and four by over 10%. On the same structures and one k-point, VASP differed from our DFT code by a mean 0.7% in both 173 reaction energies (0.01 eV) and 100 removal energies (0.03 eV). Lower structures can still have been missed. A rebuilt layer's shift of levels depends on the structure that its search ended in, which all the methods share. In 76 such layers a second search moved it by a mean 22% (0.24 eV) in r²SCAN+rVV10, and by up to 2 eV, with a change of sign. It moved 78 plain overlayers' shifts by a mean 4%, and seven of those by 0.05 to 0.5 eV.", "lowest_structure_in_r²SCAN+rVV10": "Back bonds broken in the cell: 9. Added atoms that lie beneath a neighbour: 1. Atoms other than H, N, O, S and halogens that lie over 1.2 Å from the starting places that they best match: 1 Ir (up to 5.2 Å; 1 lifted by over 1.5 Å, and at most 2.6). New bonds among the surface's own atoms: 1 Ir–Ir.", "reaction_energies_eV (negative is downhill)": [{"reaction": "1/2 Cl₂(g) → Cl(surface)", "mean_from_the_starting_surface": {"r²SCAN+rVV10": -1.5, "RPBE": -0.8, "rev-vdW-DF2": -1.3}, "methods_on_its_sign": "they agree", "mean_from_6_to_9_in_the_cell": {"r²SCAN+rVV10": -0.75, "RPBE": -0.27, "rev-vdW-DF2": -0.66}}, {"reaction": "Cl(g) → Cl(surface)", "mean_from_the_starting_surface": {"r²SCAN+rVV10": -2.81, "RPBE": -2.09, "rev-vdW-DF2": -2.72}, "methods_on_its_sign": "they agree"}, {"reaction": "HCl(g) → Cl(surface) + 1/2 H₂(g)", "mean_from_the_starting_surface": {"r²SCAN+rVV10": -0.54, "RPBE": 0.11, "rev-vdW-DF2": -0.44}, "methods_on_its_sign": "they disagree, though the two with dispersion agree"}], "taking_off_an_atom": {"about": "The energy to take one atom of the surface into the gas, alone or with ligands from within 5 Å. PET-MAD-S ranked up to 12 unlike atoms that have enough within that reach, mostly with only their own and the nearest others, and DFT relaxed what the easiest of those left behind. That had no further search, so each value is an upper bound on its reaction's energy in this cell. A lone atom was taken from a modified site. Bonds and moves are net changes, since a like atom can drop into the hole. Only these products were tried.", "from_this_surface": [{"leaves_as": "IrCl₂(g)", "its_unpaired_electrons_in_r²SCAN+rVV10": 3, "energy_eV": {"r²SCAN+rVV10": 3.07, "RPBE": 1.59, "rev-vdW-DF2": 3.24}, "methods_on_the_sign": "they agree", "bonds_cut": {"Ir–Ir": 1, "Ir–Cl": 3}, "net_bonds_gained_by_the_rest": {"Ir–Cl": 1}, "its_ligands": "It had 2 of its 2 ligands already.", "atoms_tried": 7, "largest_move_of_the_rest_Å": 1.02}, {"leaves_as": "IrCl₃(g)", "its_unpaired_electrons_in_r²SCAN+rVV10": 2, "energy_eV": {"r²SCAN+rVV10": 2.98, "RPBE": 0.81, "rev-vdW-DF2": 2.88}, "methods_on_the_sign": "they agree", "bonds_cut": {"Ir–Ir": 1, "Ir–Cl": 3}, "net_bonds_gained_by_the_rest": {"Ir–Cl": 1}, "its_ligands": "It had 3 of its 3 ligands already.", "atoms_tried": 7, "largest_move_of_the_rest_Å": 0.95}], "from_the_starting_surface": [{"leaves_as": "Ir(g)", "its_unpaired_electrons_in_r²SCAN+rVV10": 3, "energy_eV": {"r²SCAN+rVV10": 9.39, "RPBE": 8.04, "rev-vdW-DF2": 9.35}, "methods_on_the_sign": "they agree", "bonds_cut": {"Ir–Ir": 9}, "atoms_tried": 1, "largest_move_of_the_rest_Å": 0.05}]}, "the_modified_layer": {"about": "All in r²SCAN+rVV10, as means over each group. For the surface's own atoms, two numbers are the values before and after the modification. Bonds are judged by distance. A back bond joins two of the starting surface's atoms, other than H and terminal groups, and counts as broken once it's 25% longer or another atom has gone into it. ICOHP (more negative for a stronger covalent bond, and not a bond energy) and the bond order ICOBI come from our DFT code's own, still provisional projection, and compare only between bonds of the same elements. Bader's charges are left out where their basins are in doubt. Löwdin's depend on the projection, and show only trends.", "added_atoms": [{"atoms": "4 Cl, bonded to 1 Ir", "height_over_those_Å": 1.9, "Bader_charge_e": -0.36, "Löwdin_charge_e": -0.28, "Cl–Ir": {"length_Å": 2.287, "range_Å": [2.25, 2.34], "ICOHP_eV": -3.47, "ICOBI": 0.54}}, {"atoms": "4 Cl, bonded to 2 Ir", "height_over_those_Å": 1.48, "Bader_charge_e": -0.29, "Löwdin_charge_e": -0.12, "Cl–Ir": {"length_Å": 2.348, "range_Å": [2.31, 2.38], "ICOHP_eV": -2.78, "ICOBI": 0.4}}, {"atoms": "1 Cl, bonded to 3 Ir, with at least one of those over 0.6 Å above it", "height_over_those_Å": 1.12, "Bader_charge_e": -0.3, "Löwdin_charge_e": -0.07, "Cl–Ir": {"length_Å": 2.426, "ICOHP_eV": -2.14, "ICOBI": 0.31}}], "lowest_and_highest_added_atom_over_the_starting_top_Å": [1.83, 4.65], "mean_distance_to_the_nearest_like_added_atom_Å": {"Cl": 3.02}, "the_surface's_atoms": [{"atoms": "10 Ir, bonded to 1 Cl of the added atoms", "rise_Å": -0.01, "Bader_charge_e": [-0.07, 0.17], "change_of_Löwdin_charge_e": 0.14, "back_bonds_an_atom": {"before": 9.0, "kept": 8.4, "broken": 0.6}, "kept_back_bonds": {"to": "Ir", "length_Å": [2.698, 2.696], "ICOHP_eV": [-1.53, -1.5], "ICOBI": [0.276, 0.266]}}, {"atoms": "1 lifted Ir, bonded to 5 Cl of the added atoms", "rise_Å": 2.57, "Bader_charge_e": [-0.07, 0.94], "change_of_Löwdin_charge_e": 0.62, "back_bonds_an_atom": {"before": 9.0, "kept": 0.0, "broken": 9.0, "new": {"Ir": 1.0}}}], "broken_back_bonds_in_the_cell": 9}, "levels_eV": {"work_function_before_and_after": {"r²SCAN+rVV10": [5.65, 6.7], "RPBE": [5.36, 6.35], "rev-vdW-DF2": [5.77, 6.6]}, "its_change": {"r²SCAN+rVV10": 1.05, "RPBE": 0.99, "rev-vdW-DF2": 0.83}}, "other_structures": {"others_that_r²SCAN+rVV10_relaxed_to_within_0.01_to_0.2_eV_a_cell": 3, "some_with_other_sites_or_bonds (which needn't be the next lowest)": [{"r²SCAN+rVV10_energy_above_this_one_eV_a_cell": 0.07, "added_atoms": "6 Cl bonded to 2 Ir; 3 Cl bonded to 1 Ir. Broken bonds of the surface's own: 8. New ones: 1."}, {"r²SCAN+rVV10_energy_above_this_one_eV_a_cell": 0.97, "added_atoms": "3 Cl bonded to 1 Ir; 3 Cl bonded to 3 Ir, in an fcc hollow; 3 Cl bonded to 3 Ir, in an hcp hollow. Broken bonds of the surface's own: 0."}]}, "structure": {"about": "Relaxed in r²SCAN+rVV10, in Cartesian Å, and without its 36 deepest atoms.", "cell": [[9.391, 0.0, 0.0], [-4.695, 8.133, 0.0], [0.0, 0.0, 28.0]], "added": ["Cl 7.49 2.71 15.45", "Cl 4.42 2.71 14.36", "Cl 6.27 0.42 13.19", "Cl 6.27 5.01 13.19", "Cl 4.17 7.10 13.10", "Cl -0.52 6.46 13.10", "Cl -0.59 2.71 12.72", "Cl 2.43 1.10 12.63", "Cl 2.43 4.32 12.63"], "others": ["Ir 6.43 2.71 13.37", "Ir 3.94 6.82 10.85", "Ir -0.76 6.73 10.85", "Ir 6.27 5.39 10.85", "Ir 6.27 0.03 10.85", "Ir 6.22 2.71 10.82", "Ir 3.88 1.36 10.76", "Ir 3.88 4.06 10.76", "Ir 1.58 5.40 10.74", "Ir 1.58 0.02 10.74", "Ir -0.77 1.39 10.72", "Ir -0.77 4.04 10.72", "Ir -1.56 5.43 8.66", "Ir 3.13 8.12 8.66", "Ir 5.47 6.77 8.66", "Ir 0.78 6.79 8.66", "Ir 5.47 1.37 8.65", "Ir 5.47 4.06 8.65", "Ir -1.56 8.12 8.63", "Ir 3.14 5.44 8.63", "Ir 3.10 2.71 8.63", "Ir 0.80 1.38 8.62", "Ir 0.80 4.04 8.62", "Ir 7.82 2.71 8.59"]}, "run_times": ["r²SCAN+rVV10 relaxation of the starting surface in our DFT code, with other functionals' single points (60 atoms): 1,848 s on 16 vCPUs (AMD EPYC).", "r²SCAN+rVV10 relaxations of a gas in our DFT code, with other functionals' single points, 7 runs (1 to 4 atoms): 29 to 3,895 s each on 8 vCPUs (AMD EPYC).", "relaxations with the treatment undone, on the learned potential PET-MAD-S (1.6): 19 s on 32 vCPUs (Intel Xeon).", "r²SCAN+rVV10 relaxations of the surfaces that products leave behind, in our DFT code, with other functionals' single points, 2 runs (59 to 65 atoms): 1,747 to 2,914 s each on 32 vCPUs (Intel Xeon).", "basin hopping on the learned potentials PET-MAD-XS and PET-MAD-S (1.6), 2 runs (69 atoms): 1,238 to 1,352 s each on 16 vCPUs (AMD EPYC, Intel Xeon).", "random changes to structures, with no calculation, 2 runs: 5 s each on 4 vCPUs (AMD EPYC).", "relaxations with a learned potential, and not DFT, 5 runs (69 atoms): 1 to 21 s each on one shared H100.", "r²SCAN+rVV10 relaxations of a coverage's candidates in our DFT code, with other functionals' single points, 2 runs (69 atoms): 4,391 to 14,324 s each on 32 vCPUs (AMD EPYC, Intel Xeon).", "a look for atoms to remove, on the learned potential PET-MAD-S (1.6): 68 s on 32 vCPUs (AMD EPYC 9755)."]}